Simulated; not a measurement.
{"formula": "MnNi3Al4", "space_group": "Pmmm", "property": "relaxed structure and formation energy", "method": {"name": "r²SCAN", "program": "dft", "known_error": "On magnetic metals in our tests, it missed measured formation enthalpies by 0.08 eV per atom and volumes by 2% on average. Its competing phases and elements may have used any of our builds. Put on one zero, their energies agreed within 0.13 meV per atom in nine of ten, but about one magnetic run in fifty ended in another state."}, "notes": ["A learned potential took the relaxation's first steps, and DFT finished it. No distortion of lower symmetry was looked for, except any that an order of spins or orbitals brings, so the crystal may be unstable against one.", "The hull is built from a list of measured and predicted phases of these elements, in the same method. Most of those were relaxed by a learned potential and then loosely by DFT, which in a few left the potential's cell as it was.", "In our tests the cohesive energies of 22 transition metals missed by 0.4 eV per atom on average, and a compound carries its elements' errors in proportion.", "The states at the Fermi level are averaged over about 0.1 eV.", "A label such as Ni1 counts that element's sites, in the structure's order.", "The formation energy is relative to antiferromagnetic δ-Mn (lower in r²SCAN than its usual form), ferromagnetic fcc Ni and fcc Al.", "A non-collinear magnetic order, of which none was calculated, may be lower.", "r²SCAN can give a metal moments that are too large, or that the real one lacks, and can choose the wrong order."], "caution": "Some of these results are doubtful; see the notes after them.", "structure": {"cell": {"a": 2.839, "b": 4.139, "c": 8.279}, "sites": [["Mn", "1a", 0, 0, 0], ["Ni", "1c", 0, 0, 0.5], ["Ni", "2r", 0, 0.5, 0.2489], ["Al", "1f", 0.5, 0.5, 0], ["Al", "1h", 0.5, 0.5, 0.5], ["Al", "2s", 0.5, 0, 0.2589]], "relaxed_in": "r²SCAN", "before_relaxation": {"source": "a calculated one from the Alexandria database", "space_group": "Pmmm", "cell": {"a": 2.869, "b": 4.133, "c": 8.265}, "sites": [["Mn", "1a", 0, 0, 0], ["Ni", "1c", 0, 0, 0.5], ["Ni", "2r", 0, 0.5, 0.2493], ["Al", "1f", 0.5, 0.5, 0], ["Al", "1h", 0.5, 0.5, 0.5], ["Al", "2s", 0.5, 0, 0.2531]]}}, "values": {"formation_energy_eV_per_atom": -0.542, "energy_above_hull_meV_per_atom": 46, "cohesive_energy_eV_per_atom": 4.49, "band_gap_eV": 0.0, "states_at_fermi_level_per_eV_per_atom": 0.41, "unenhanced_sommerfeld_coefficient_mJ_per_K2_per_mol_of_atoms": 0.97, "density_g_per_cm3": 5.79, "volume_Å3_per_atom": 12.16, "magnetic_order": "antiferromagnetic", "kind_of_order_is_decided_in_this_method": true, "net_moment_μB_per_formula_unit": 0.0, "dimensions_of_bonding": 3, "is_polar": false, "nearest_neighbours_Å": {"Ni–Al": 2.45, "Mn–Al": 2.51}, "neighbours": {"Mn": "8 Al (4 at 2.51 and 4 at 2.57 Å), 2 Mn at 2.84 Å and 4 Ni at 2.92 Å", "Ni1": "8 Al (4 at 2.45 and 4 at 2.51 Å) and 6 Ni (2 at 2.84 and 4 at 2.93 Å)", "Ni2": "8 Al (2 at 2.50, 4 at 2.51 and 2 at 2.52 Å), 4 Ni (2 at 2.84 and 2 at 2.93 Å) and 2 Mn at 2.92 Å", "Al1": "4 Ni at 2.50 Å, 4 Mn at 2.51 Å and 2 Al at 2.84 Å", "Al2": "8 Ni (4 at 2.51 and 4 at 2.52 Å) and 6 Al (2 at 2.84 and 4 at 2.88 Å)", "Al3": "6 Ni (2 at 2.45 and 4 at 2.51 Å), 2 Mn at 2.57 Å and 4 Al (2 at 2.84 and 2 at 2.88 Å)"}, "lowest_mixture_of_other_formulas": [{"formula": "NiAl", "space_group": "Pm-3m", "share_of_atoms": 0.75, "formation_energy_eV_per_atom": -0.676, "structure_is_from": "the Materials Project"}, {"formula": "MnAl", "space_group": "P4/mmm", "share_of_atoms": 0.25, "formation_energy_eV_per_atom": -0.324, "structure_is_from": "the Materials Project"}], "energy_above_that_mixture_meV_per_atom": 46}, "notes_on_the_results": {"notes": ["Another structure of this formula, one built by analogy with a form of MnFe₃Al₄, in space group P4/mmm, lies 39 meV per atom below the crystal. That structure has a formation energy of −0.581 eV per atom and 12.3 Å³ per atom, and is listed with 8 atoms in its primitive cell. On its own mesh of k-points, that structure's gap is zero in r²SCAN.", "The relaxed crystal is itself among the listed phases, one from Alexandria.", "In its magnetic order, a distortion shifts atoms by up to 0.05 Å, which is averaged out in the structure that is given."]}, "run_times": {"relaxation_and_ground_state": ["The learned potential PET-OMat, first guess at the structure, which DFT may not use (8 atoms): 13 s on 4 vCPUs (AMD EPYC).", "r²SCAN single point, 9 runs (8 atoms): from 12 s (448 k-points, light settings) to 23 s (480 k-points, spin-polarised, light settings) on 4 vCPUs (Intel Xeon), summing to 2.9 min.", "r²SCAN single point, 17 runs (spin-polarised): from 6 s (16 atoms, 256 k-points, light settings) to 80 s (32 atoms, 288 k-points) on 16 vCPUs, summing to 5.8 min.", "r²SCAN relaxation, 5 runs (spin-polarised): from 17 s (8 atoms, 420 k-points, 7 steps) to 72 s (16 atoms, 576 k-points, 13 steps) on 16 vCPUs, summing to 4.0 min.", "r²SCAN single point with band energies (32 atoms, 288 k-points, bands at 126 k-points, spin-polarised): 1.9 min on 16 vCPUs (Intel Xeon).", "Together these used 3.3 vCPU-hours."]}}